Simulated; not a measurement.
{"subject": "ZnTe with Br on 6.25% of the Te sites (1.1×10²¹ cm⁻³)", "series": ["Dopants on 6.25% of the Te sites of ZnTe (1.1×10²¹ cm⁻³)", "Br on Te in ZnTe"], "host": {"name": "ZnTe", "space_group": "F-43m", "conventional_vectors_ang": {"a": [6.081, 0.0, 0.0], "b": [0.0, 6.081, 0.0], "c": [0.0, 0.0, 6.081]}, "about": "Its lattice was relaxed beforehand in our DFT code, with r²SCAN+rVV10.", "conduction_edge_at": "Γ", "valence_edge_at": "Γ"}, "cell": {"about": "One neutral dopant in a periodic cell with the undoped lattice, so the dopants form an ordered array, all of them substitutional, with no pairs, clusters or compensating defects. It doesn't show whether so much can be dissolved, or how much of it would be active in a real sample. In particular, one neutral dopant can't form a negative DX centre by taking another's electron.", "formula": "Zn16Te15Br", "nearest_dopants_apart_ang": 10.5, "vectors_ang": [[-6.081, 6.081, 6.081], [6.081, -6.081, 6.081], [6.081, 6.081, -6.081]]}, "structure": {"method": "r²SCAN in VASP 6.6.1 (our patched build), on a k-mesh of 3×3×3, through Γ, with our own optimiser. PBEsol first relaxed 6 starts with no symmetry in a cell of 64 atoms: the dopant on its site, with its neighbours moved out or in, with a bond broken in either of two ways, and shaken. r²SCAN then relaxed the lowest few there, each with the symmetry that it nearly had, and the best once more with no symmetry and a bond stretched. The lowest, and up to three others that might be lower at this concentration, were then relaxed in this cell. A form with less symmetry is taken only if it's lower by about 0.03 eV. In r²SCAN, a dopant whose valence differs from the replaced atom's began with a moment, and unless one is given lost it, or was lower without it. A hybrid's own relaxation, which wasn't run, might trap a carrier that this leaves free.", "site": "Te site, beside 4 Zn", "point_group": "-43m", "keeps_the_site's_symmetry": true, "dopant's_move_ang": 0.0, "bonds_ang": ["Zn 2.706", "Zn 2.706", "Zn 2.706", "Zn 2.706"], "the_replaced_atom's_bonds_ang": ["Zn 2.633", "Zn 2.633", "Zn 2.633", "Zn 2.633"], "atoms_near_the_dopant_ang": ["Br 0.000 0.000 0.000", "Zn -1.562 1.562 1.562", "Zn -1.562 -1.562 -1.562", "Zn 1.562 -1.562 1.562", "Zn 1.562 1.562 -1.562"]}, "lattice_strain": {"method": "r²SCAN in VASP 6.6.1 (our patched build): the doped cell's stress, less the undoped cell's and corrected for the plane waves' cutoff and the forces left on its atoms, over the host's stiffness. This is the strain that would free the cell, to first order, averaged over the dopant's orientations. It includes the free carriers' own effect. The bands below are at the undoped lattice, and the gap's further change is the undoped host's under this strain, in r²SCAN.", "known_error": "Against measured lattices, for 17 dopants in Si, Ge, diamond, GaAs, GaSb and two oxides, the median error in the strain over the dopants' density was 0.25 Å³, or 9%, with every sign right, which passed our check. In those oxides, Nb's in SrTiO₃ was 1% too large, and Sn's in In₂O₃ 37% too small. It has no layered host. ", "mean_linear_strain_percent": 0.209, "linear_strain_over_the_dopants'_density_ang3": 1.88, "gap's_further_change_eV": -0.032}, "bands": {"method": "Each method is a self-consistent run in VASP 6.6.1 (our patched build) on the structure above, with a Gaussian smearing of 0.08 eV and no spin–orbit coupling. Our own script unfolds its orbitals by projecting them on the host's Bloch states. A doped cell's band edge is where most of the weight of the host's edge state has gone, so the dopant's own states may lie in the gap beyond it. Where the dopant splits degenerate states, an edge or valley is the mean of those that fold onto one k-point of the cell. Changes are from the same cell with no dopant, and an edge's own shift is against the mean potential at the cores of the host's atoms beyond the dopant's neighbours. A share on an atom is that of the weight within all the atoms' spheres. Carriers count as free where over half of their orbital (or 35%, if that gives a whole number of them) lies on the host's few states nearest the edge, or nearly all on its nearest dozen, and the edge itself holds some. Two filled orbitals that share one such state evenly count as one. The plane waves reach 430 eV, with the PAW files Br_GW, Te_GW and Zn_GW. The undoped host's Fermi surface for that many carriers comes from fine k-meshes of its primitive cell, in the same method, at 0 K, and gives the rigid bands' values. The unfolded band's shift and slope at 4 pairs of k-points then give the values with the dopant, and those with the same carriers in a uniform background in its place. Those points lie away from the array's Bragg planes, on HSE06's surface for the nearest of 0.5, 1, 2 or 3 carriers in the cell. An ordered array also slows an orbital just by mixing in the host's states that it folds nearby, as a random alloy wouldn't. So the slope is divided by that which the same mixture of up to 14 of the nearest would have in the rigid bands. The Fermi level and the edges keep the array's repulsion between those states, except among nearly level ones, whose mean is taken. The optical mass is ne²/ε₀ωp², with ωp unscreened, so a measured plasma edge lies lower by about √ε∞. It has no enhancement by phonons. None of these functionals has the carriers' dynamical screening, which narrows a real doped crystal's gap, and only the hybrid has part of their exchange. The absorption edge is the lowest vertical transition that the carriers don't block, whether or not it's allowed, with no excitons or band tails. The band that holds no carriers is taken to shift as its edge does. The array folds host states near the conduction edge onto each other, and the dopant's self-consistent potential mixes them. The scattering potential is the root-mean-square matrix element between those that first become nearly level, about 0.39 eV from the edge and 1.03 Å⁻¹ apart, times the cell's volume. Where a second band is nearly level at the same wavevector, the mean includes the element with it too, which may be zero by symmetry. In the Born approximation the rate of scattering between them goes as its square. It isn't a mobility, and says nothing of scattering between other states. It's left out where the dopant mixes them strongly with further levels.", "known_error": "The masses missed our check against measured plasma energies: for 10 pairs of host and dopant, HSE06's median error was 32%, and the meta-GGAs' 19 to 34%. In HSE06, Mo in In₂O₃ got no mass, and counts as a miss. P in Ge was within 1%, Sn in In₂O₃ about 10% too light, C in GaAs 45% too heavy, and Nb in SrTiO₃ 65% too light. Two labs' masses for Al in ZnO themselves differ by a factor of 1.8. The rise of the absorption edge, or of the Fermi level over the valence edge, missed our check: for 10 donors in oxides and GaN, HSE06's was always above the measured one, by a median of 0.24 eV, or 82%, and the meta-GGAs' by 0.23 to 0.29 eV. It had the right order in 39 of the 41 pairs of one lab's samples that differ by over 0.05 eV. The gap's narrowing by carriers missed our check: for Si in β-Ga₂O₃ and Zn in GaAs, HSE06 gave only about 12% of that inferred from measurements, and the meta-GGAs about 5%. In our tests on F in ZnO and Al in Si, a cutoff of 620 eV with finer grids moved the meta-GGAs' change of gap, Fermi level and mass by at most 1%. For Al in 54 atoms of Si, a finer k-mesh moved HSE06's by 3%, 1% and under 1%. The array's shape matters. For 147 dopants in two shapes of cell, scaled to one concentration, r²SCAN's change of gap differed by a median of 0.012 eV (28% of it), and for one in ten by over 0.04 eV, or more than its own size. Between two shapes of cell, for 120 donors and acceptors in r²SCAN, the dopant's effect on the Fermi level differed by a median of 0.006 eV (2% of its depth), and for one in ten by over 0.04 eV (9%). Its effect on the mass differed by under 4% of the mass for nine in ten. ", "HSE06, a screened hybrid": {"k_mesh": "2×2×2, shifted off Γ", "spin": "It was run without spin.", "outcome": "Each dopant gives 1 free electron to the host's conduction band, or 1.1×10²¹ cm⁻³.", "undoped_gap_eV": 2.283, "gap_change_eV": -0.202, "conduction_edge": {"shift_eV": -0.33, "weight_kept_percent": 87, "on_the_dopant_percent": 3.8, "split_between": [{"shift_eV": -0.33, "weight_percent": 87}, {"shift_eV": 0.57, "weight_percent": 8}]}, "valence_edge": {"shift_eV": -0.128, "weight_kept_percent": 94, "on_the_dopant_percent": 1.2}, "next_valleys": [{"band": "conduction", "at": "L", "from_the_edge_when_undoped_eV": 0.398, "change_eV": 0.227}], "free_electrons": {"with_the_dopant": {"fermi_level_above_the_conduction_edge_eV": 0.766, "fermi_level_above_the_valence_edge_eV": 2.847, "optical_mass_in_electron_masses": 0.31, "unscreened_plasma_energy_eV": 2.22}, "undoped_in_a_uniform_background": {"gap_change_eV": -0.024, "fermi_level_above_the_conduction_edge_eV": 0.724, "absorption_edge's_rise_eV": 0.759, "optical_mass_in_electron_masses": 0.273, "unscreened_plasma_energy_eV": 2.37}, "undoped_with_rigid_bands": {"fermi_level_above_the_conduction_edge_eV": 0.731, "absorption_edge's_rise_eV": 0.79, "optical_mass_in_electron_masses": 0.275, "unscreened_plasma_energy_eV": 2.36, "states_at_the_fermi_level_per_eV_cm3": 7.1e+21}}, "band_at_the_fermi_surface": {"slope_over_the_undoped_band's": 0.89, "at_each_pair_of_k_points": [0.88, 0.88, 0.9], "with_only_the_seven_nearest_put_down_to_the_array": 0.77, "with_the_array's_own_slowing": 0.6, "weight_kept_percent": 55, "on_the_dopant_percent": 6.1, "mostly_in_its_shell": "s", "on_the_replaced_atom_when_undoped_percent": 2.9}, "scattering_potential_for_electrons_eV_ang3": 97.0, "notes": ["At some of the sampled k-points the unfolded band isn't well defined, and the values rest on the others.", "The dopant's effect on the Fermi level's depth is uncertain, as another method's note shows.", "The mass with the dopant is rough, and may change much with the cell, since the band keeps only 55% of its weight at the sampled k-points."]}, "r²SCAN, a meta-GGA": {"k_mesh": "6×6×6, shifted off Γ", "spin": "It was run without spin.", "outcome": "Each dopant gives 1 free electron to the host's conduction band, or 1.1×10²¹ cm⁻³.", "undoped_gap_eV": 1.86, "gap_change_eV": -0.162, "conduction_edge": {"shift_eV": -0.294, "weight_kept_percent": 89, "on_the_dopant_percent": 3.4}, "valence_edge": {"shift_eV": -0.132, "weight_kept_percent": 93, "on_the_dopant_percent": 1.2}, "next_valleys": [{"band": "conduction", "at": "L", "from_the_edge_when_undoped_eV": 0.355, "change_eV": 0.191}], "free_electrons": {"with_the_dopant": {"fermi_level_above_the_conduction_edge_eV": 0.732, "fermi_level_above_the_valence_edge_eV": 2.43, "optical_mass_in_electron_masses": 0.313, "unscreened_plasma_energy_eV": 2.21}, "undoped_in_a_uniform_background": {"gap_change_eV": -0.015, "fermi_level_above_the_conduction_edge_eV": 0.689, "absorption_edge's_rise_eV": 0.73, "optical_mass_in_electron_masses": 0.28, "unscreened_plasma_energy_eV": 2.34}, "undoped_with_rigid_bands": {"fermi_level_above_the_conduction_edge_eV": 0.693, "absorption_edge's_rise_eV": 0.748, "optical_mass_in_electron_masses": 0.282, "unscreened_plasma_energy_eV": 2.33, "states_at_the_fermi_level_per_eV_cm3": 7.2e+21}, "rigid_bands'_change_with_spin_orbit_coupling": {"fermi_level's_depth_eV": -0.004, "optical_mass_percent": 1}}, "band_at_the_fermi_surface": {"slope_over_the_undoped_band's": 0.9, "at_each_pair_of_k_points": [0.89, 0.9, 0.91], "with_only_the_seven_nearest_put_down_to_the_array": 0.8, "with_the_array's_own_slowing": 0.67, "weight_kept_percent": 62, "on_the_dopant_percent": 5.3, "mostly_in_its_shell": "s", "on_the_replaced_atom_when_undoped_percent": 2.9}, "scattering_potential_for_electrons_eV_ang3": 86.0, "notes": ["At some of the sampled k-points the unfolded band isn't well defined, and the values rest on the others.", "The dopant's effect on the Fermi level's depth is uncertain. Against the uniform background it's +0.04 eV by the sampled k-points, but +0.01 eV by the two cells' own k-meshes, of a depth of 0.73 eV.", "The mass with the dopant is rough, and may change much with the cell, since the band keeps only 62% of its weight at the sampled k-points."]}, "TASK, a meta-GGA made for band gaps": {"k_mesh": "6×6×6, shifted off Γ", "spin": "It was run without spin.", "outcome": "Each dopant gives 1 free electron to the host's conduction band, or 1.1×10²¹ cm⁻³.", "undoped_gap_eV": 2.618, "gap_change_eV": -0.166, "conduction_edge": {"shift_eV": -0.301, "weight_kept_percent": 89, "on_the_dopant_percent": 3.6}, "valence_edge": {"shift_eV": -0.134, "weight_kept_percent": 93, "on_the_dopant_percent": 1.1}, "next_valleys": [{"band": "conduction", "at": "L", "from_the_edge_when_undoped_eV": 0.263, "change_eV": 0.193}], "free_electrons": {"with_the_dopant": {"fermi_level_above_the_conduction_edge_eV": 0.643, "fermi_level_above_the_valence_edge_eV": 3.094, "optical_mass_in_electron_masses": 0.332, "unscreened_plasma_energy_eV": 2.15}, "undoped_in_a_uniform_background": {"gap_change_eV": -0.04, "fermi_level_above_the_conduction_edge_eV": 0.592, "absorption_edge's_rise_eV": 0.612, "optical_mass_in_electron_masses": 0.299, "unscreened_plasma_energy_eV": 2.26}, "undoped_with_rigid_bands": {"fermi_level_above_the_conduction_edge_eV": 0.592, "absorption_edge's_rise_eV": 0.652, "optical_mass_in_electron_masses": 0.302, "unscreened_plasma_energy_eV": 2.25}}, "band_at_the_fermi_surface": {"slope_over_the_undoped_band's": 0.91, "at_each_pair_of_k_points": [0.9, 0.91, 0.92], "with_only_the_seven_nearest_put_down_to_the_array": 0.82, "with_the_array's_own_slowing": 0.68, "weight_kept_percent": 64, "on_the_dopant_percent": 5.2, "mostly_in_its_shell": "s", "on_the_replaced_atom_when_undoped_percent": 2.9}, "scattering_potential_for_electrons_eV_ang3": 84.0, "notes": ["At some of the sampled k-points the unfolded band isn't well defined, and the values rest on the others.", "The dopant's effect on the Fermi level's depth is uncertain. Against the uniform background it's +0.05 eV by the sampled k-points, but +0.01 eV by the two cells' own k-meshes, of a depth of 0.64 eV.", "The mass with the dopant is rough, and may change much with the cell, since the band keeps only 64% of its weight at the sampled k-points."]}, "LAK, a meta-GGA made for gaps and bonding": {"k_mesh": "6×6×6, shifted off Γ", "spin": "It was run without spin.", "outcome": "Each dopant gives 1 free electron to the host's conduction band, or 1.1×10²¹ cm⁻³.", "undoped_gap_eV": 2.134, "gap_change_eV": -0.186, "conduction_edge": {"shift_eV": -0.315, "weight_kept_percent": 86, "on_the_dopant_percent": 3.8, "split_between": [{"shift_eV": -0.315, "weight_percent": 86}, {"shift_eV": 0.442, "weight_percent": 9}]}, "valence_edge": {"shift_eV": -0.129, "weight_kept_percent": 93, "on_the_dopant_percent": 1.2}, "next_valleys": [{"band": "conduction", "at": "L", "from_the_edge_when_undoped_eV": 0.256, "change_eV": 0.212}], "free_electrons": {"with_the_dopant": {"fermi_level_above_the_conduction_edge_eV": 0.698, "fermi_level_above_the_valence_edge_eV": 2.646, "optical_mass_in_electron_masses": 0.309, "unscreened_plasma_energy_eV": 2.23}, "undoped_in_a_uniform_background": {"gap_change_eV": -0.01, "fermi_level_above_the_conduction_edge_eV": 0.57, "absorption_edge's_rise_eV": 0.606, "optical_mass_in_electron_masses": 0.288, "unscreened_plasma_energy_eV": 2.31}, "undoped_with_rigid_bands": {"fermi_level_above_the_conduction_edge_eV": 0.572, "absorption_edge's_rise_eV": 0.617, "optical_mass_in_electron_masses": 0.288, "unscreened_plasma_energy_eV": 2.31, "states_at_the_fermi_level_per_eV_cm3": 8.3e+21}}, "band_at_the_fermi_surface": {"slope_over_the_undoped_band's": 0.93, "at_each_pair_of_k_points": [1.29, 0.89, 0.89, 0.91], "with_only_the_seven_nearest_put_down_to_the_array": 0.84, "with_the_array's_own_slowing": 0.68, "weight_kept_percent": 58, "on_the_dopant_percent": 5.6, "mostly_in_its_shell": "s", "on_the_replaced_atom_when_undoped_percent": 2.8}, "scattering_potential_for_electrons_eV_ang3": 87.0, "notes": ["The dopant's effect on the Fermi level's depth is uncertain. Against the uniform background it's +0.13 eV by the sampled k-points, but +0.04 eV by the two cells' own k-meshes, of a depth of 0.70 eV.", "The mass with the dopant is rough, and may change much with the cell, since the band keeps only 58% of its weight at the sampled k-points."]}}, "run_times": ["PBEsol relaxation of a doped cell in VASP, 6 runs (64 atoms): 232 to 689 s each on 16 vCPUs (AMD EPYC, Intel Xeon).", "r²SCAN relaxation of a doped cell in VASP, 2 runs (64 atoms): 1,181 to 5,434 s each on 32 vCPUs (AMD EPYC, Intel Xeon).", "r²SCAN relaxation of a doped cell in VASP (32 atoms): 575 s on 16 vCPUs (AMD EPYC).", "r²SCAN bands of the doped cell in VASP (32 atoms): 340 s on 32 vCPUs (AMD EPYC).", "r²SCAN stress of the doped cell in VASP (32 atoms): 782 s on 16 vCPUs (Intel Xeon).", "r²SCAN stress of the undoped cell in VASP (32 atoms): 953 s on 16 vCPUs (AMD EPYC).", "r²SCAN bands of the undoped cell in VASP (32 atoms): 314 s on 32 vCPUs (AMD EPYC).", "r²SCAN bands of the undoped cell with carriers in a uniform background in VASP (32 atoms): 436 s on 32 vCPUs (AMD EPYC).", "TASK bands of the doped cell in VASP (32 atoms): 707 s on 32 vCPUs (AMD EPYC).", "TASK bands of the undoped cell in VASP (32 atoms): 491 s on 32 vCPUs (AMD EPYC).", "TASK bands of the undoped cell with carriers in a uniform background in VASP (32 atoms): 398 s on 32 vCPUs (Intel Xeon).", "LAK bands of the doped cell in VASP (32 atoms): 754 s on 32 vCPUs (Intel Xeon).", "LAK bands of the undoped cell in VASP (32 atoms): 582 s on 32 vCPUs (AMD EPYC).", "LAK bands of the undoped cell with carriers in a uniform background in VASP (32 atoms): 332 s on 32 vCPUs (Intel Xeon).", "HSE06 bands of the doped cell in VASP (32 atoms): 2,049 s on 32 vCPUs (AMD EPYC).", "HSE06 bands of the undoped cell in VASP (32 atoms): 1,168 s on 32 vCPUs (AMD EPYC).", "HSE06 bands of the undoped cell with carriers in a uniform background in VASP (32 atoms): 1,867 s on 32 vCPUs (Intel Xeon)."]}